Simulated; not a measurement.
{"formula": "NiPd4Au3", "space_group": "I4/mmm", "property": "orbital make-up of the electronic states", "method": {"name": "r²SCAN, with Löwdin's projections of the states", "program": "our DFT code", "known_error": "In our tests on 61 crystals, our DFT code and VASP agreed within 0.05 eV on a centre and 1 point on a share nine times in ten, but another choice of orbitals often changes a share by 10 to 60% of itself, and typically moves a centre by 0.1 eV, or by 0.3 for an early metal's d and 0.7 for a metal's p."}, "notes": ["Our DFT code projects the states on free atoms' orbitals, made orthogonal by Löwdin's method, and our own script averages over energy, so counts and shares are approximate.", "The values leave out spin–orbit coupling.", "The remaining notes are on the crystal's structure and ground state.", "r²SCAN can give a metal moments that are too large, or that the real one lacks, and can choose the wrong order."], "caution": "The crystal's structure or ground state is in some doubt; see the notes after the results.", "values": {"filled_shells": null, "shares_at_the_fermi_level_percent": null}, "structure": {"cell": {"a": 3.987, "c": 15.585}, "sites": [["Ni", "2a", 0, 0, 0], ["Pd", "8g", 0, 0.5, 0.1195], ["Au", "2b", 0, 0, 0.5], ["Au", "4e", 0, 0, 0.2505]], "relaxed_in": "r²SCAN", "starting_structure": "a calculated one from the Alexandria database"}, "ground_state": {"method": "r²SCAN", "program": "our DFT code", "energy_above_hull_meV_per_atom": 38, "magnetic_order": "ferromagnetic", "kind_of_order_is_decided_in_this_method": false}, "notes_on_the_results": {"notes": ["A run for this analysis departs from the ground state's: a moment differs by 0.15 μB. So one of the two isn't converged, or they are in different states. For that reason its figures, which follow, don't count as the crystal's values. Filled states per atom, of the shells that this analysis covers, with their centre, and in brackets their mean energies around the 10% and the 90% mark: Ni 3d, 8.7 electrons at −1.81 eV (−3.65 to −0.38); Pd 4d, 9.4 electrons at −2.28 eV (−4.90 to −0.60); Au 5d, 9.7 electrons at −4.12 eV (−5.70 to −1.44). Energies are from the Fermi level, and states are counted down to −12 eV. A shell may have gaps between its marks, and a little weight in a distant band can pull either one far out.", "A run for this analysis departs from the ground state's: a moment differs by 0.15 μB. So one of the two isn't converged, or they are in different states. For that reason its figures, which follow, don't count as the crystal's values. States at the Fermi level, per eV and per atom of each element: Ni 3d 1.087, Pd 4d 0.598 and Au 5d 0.153. So the states there are 23% Ni 3d, 50% Pd 4d, 10% Au 5d and 17% in other orbitals. All the states, of both spins, per eV and atom: 0.596 at the Fermi level. Below it they average 1.074 over 0.3 eV and 1.730 over 1.5 eV, and above it 0.533 and 0.372. Within 1.5 eV of the Fermi level, and averaged over about 0.1 eV, that density is highest (2.32) at −1.10 eV. It is lowest (0.22) at the upper end of that range.", "The remaining notes are on the crystal's structure and ground state.", "The magnetic order is undecided, since an order that lay near or below parallel spins in rougher runs has no final run on this structure.", "A distortion to a lower symmetry strains the crystal by up to 0.3% and shifts atoms by up to 0.02 Å, which is averaged out in the structure that is given."]}, "run_times": {"this_property": ["Our DFT code, r²SCAN single point with density of states, 2 runs (16 atoms, 2,601-point k-mesh for the density of states, spin-polarised): 7.0 min (405 k-points) and 14 min (1,372 k-points) on 16 vCPUs (AMD EPYC)."]}}